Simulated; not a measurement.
{"material": "Sn(100) on InTaO₄(010) (wolframite structure)", "family": "metal films on oxides and halides", "design": {"metal": "Sn(100)", "substrate": "InTaO4(010)"}, "interface": "Sn(100) on InTaO₄(010) (wolframite structure)", "metal_structure": "β-tin", "model": "A clean film on a clean face, at 0 K. It is strained to a common cell with at least six of its atoms to a layer, and never to a smaller one or a multiple of that, even where the two lattices match, so it usually meets the face at many different sites. The work of adhesion is the work to part them, or twice the metal's surface energy if that is less. The contact angle follows from it by the Young–Dupré equation.", "method": "r²SCAN+rVV10 with PAW at 450 eV, in the DFT code. The learned potential PET-MAD searched for the face's reconstruction and the film's placing, and DFT relaxed the lowest that it found, with the ceramic's lower half held and the film's outer layers rigid. There is no dipole correction. Each material's crystal and surface energy, and an insulator's band edges, were calculated once beforehand, and aren't among this design's timed runs.", "check_against_measurements": {"summary": "The work of adhesion was compared with published wetting, mostly read at second hand (Harding 1970, Ogino 1973, Li 1992, Gladkikh 2015, and others). Nearly all is of liquid drops, whose works were divided by 0.78, the median ratio of the liquids' measured tensions to the calculated surface energies. On 46 pairs, changes were 0.73 J/m² off, against 0.84 for predicting none, but changes of substrate alone were no better than predicting none, and Fe, Co and Ni on silica came out about 1 J/m² too low. So the least change is supported only for a change of metal. A single contact angle, fitted to all pairs, does better, at 0.60. Pairs that reacted in the laboratory were left out, though some are allowed here, such as Ti on MgO. The angle was not scored, and the height and the barrier are unchecked. Three pairs that were found later, on Y₂O₃ and BaTiO₃, were missed by 0.4 to 0.6 J/m², and leave those figures nearly as they are. Only 16 of the listed crystals were compared, so the rest are unchecked, as are films of Sb, Bi and compounds.", "properties": {"work of adhesion": {"bar": "missed, with an error in a change of 0.73 J/m² where at most 0.45 was allowed, and 73% of signs right where 80% were needed", "least_change_taken_as_resolved": "0.8 J/m²"}}, "failed": {"a work of adhesion's change between two substrates": "an error in a change of 0.68 J/m², against a bar of 0.45 and 0.60 for predicting no change"}}, "known_limit": "The work to part is the strained film's, while the metal's surface energy is the unstrained one. The contact angle, the cap on the work of adhesion and any interface energy therefore mix the two, and may be biased where the strain changes the film's area by over 5%, as it does in this cell. The size of that bias wasn't calculated.", "warnings": ["There is no Hubbard U, and no spin unless the metal is a magnet, so electrons that pass to the oxide's cations are poorly described."], "work_of_adhesion_J_per_m2": 0.72, "work_to_part_J_per_m2": 0.72, "work_to_part_before_sides_relax_J_per_m2": 1.22, "work_to_part_by_PET_MAD_J_per_m2": 0.49, "given_back_as_sides_relax_J_per_m2": {"film": 0.11, "ceramic": 0.4}, "contact_angle_degrees": 78, "metal_surface_energy_J_per_m2": 0.59, "ceramic_surface_energy_mean_of_both_faces_J_per_m2": 1.17, "first_layer_above_highest_ceramic_atom_angstrom": 2.23, "first_layer_to_nearest_ceramic_atom": {"Sn–O": {"least_angstrom": 2.33, "mean_angstrom": 2.79, "film_atoms": 10, "film_atoms_near_the_least": 6, "near_means_within_angstrom": 0.35}, "Sn–In": {"least_angstrom": 2.94, "mean_angstrom": 3.3, "film_atoms": 10, "film_atoms_near_the_least": 4, "near_means_within_angstrom": 0.35}, "Sn–Ta": {"least_angstrom": 3.75, "mean_angstrom": 4.09, "film_atoms": 10, "film_atoms_near_the_least": 6, "near_means_within_angstrom": 0.35}}, "in_the_top_angstrom_of_a_cell_of_the_bare_face": "2 O and 1 In", "area_angstrom2": 99.6, "film_principal_strains": [0.0488, 0.0259], "angle_as_laid_between_film_shortest_in_plane_bond_and_face_shortest_repeat_degrees": 4.7, "k_mesh": [4, 2, 1], "electron_barrier_with_HSE06_edges_eV": 1.66, "ceramic_HSE06_gap_on_its_mesh_eV": 5.46, "barrier_range_over_the_middle_atoms_eV": 0.15, "barrier_definition": "The bulk's HSE06 conduction edge, lined up on the electrostatic potential at the slab's middle atoms, less the slab's r²SCAN+rVV10 Fermi level. The range is the span of those atoms' line-ups. That span is between single sites of a thin, relaxed slab, and isn't the mean's error. In 173 test designs the innermost atoms alone moved the mean by at most about 0.25 eV.", "bulk_HSE06_and_r2SCAN_edges_seconds_on_16_CPUs": 35, "crystals": ["InTaO₄ is indexed in P2/c, with a = 4.831 Å, b = 5.777 Å, c = 5.155 Å, β = 91.3°, as DFT relaxed it. It started from the Crystallography Open Database's entry 4329321, which PET-MAD relaxed first."], "structure_relaxed_by_PET_MAD": {"cell_angstrom": [[-5.045, -4.83, 0.0], [10.529, -9.66, 0.0], [0.0, 0.0, 32.13]], "elements": ["O", "O", "O", "O", "O", "O", "O", "O", "In", "In", "In", "In", "Ta", "Ta", "Ta", "Ta", "O", "O", "O", "O", "O", "O", "O", "O", "O", "O", "O", "O", "O", "O", "O", "O", "Ta", "Ta", "Ta", "Ta", "In", "In", "In", "In", "O", "O", "O", "O", "O", "O", "O", "O", "O", "O", "O", "O", "O", "O", "O", "O", "In", "In", "In", "In", "Ta", "Ta", "Ta", "Ta", "O", "O", "O", "O", "O", "O", "O", "O", "O", "O", "O", "O", "O", "O", "O", "O", "Ta", "Ta", "Ta", "Ta", "In", "In", "In", "In", "O", "O", "O", "O", "O", "O", "O", "O", "Sn", "Sn", "Sn", "Sn", "Sn", "Sn", "Sn", "Sn", "Sn", "Sn", "Sn", "Sn", "Sn", "Sn", "Sn", "Sn", "Sn", "Sn", "Sn", "Sn", "Sn", "Sn", "Sn", "Sn", "Sn", "Sn", "Sn", "Sn", "Sn", "Sn", "Sn", "Sn", "Sn", "Sn", "Sn", "Sn", "Sn", "Sn", "Sn", "Sn"], "positions_angstrom": [[3.08, -8.403, 5.5], [2.971, -3.574, 5.5], [-2.184, -3.574, 5.5], [8.235, -8.403, 5.5], [4.984, -6.083, 5.501], [-0.171, -6.083, 5.501], [-0.28, -1.253, 5.501], [5.094, -10.913, 5.501], [1.51, -9.658, 6.025], [1.401, -4.828, 6.025], [-3.754, -4.828, 6.025], [6.665, -9.658, 6.025], [4.032, -7.243, 6.626], [-1.123, -7.243, 6.626], [-1.232, -2.413, 6.626], [4.142, -12.073, 6.626], [0.461, -8.306, 7.151], [0.352, -3.476, 7.151], [5.726, -13.135, 7.151], [5.616, -8.306, 7.151], [2.448, -6.182, 7.151], [-2.707, -6.182, 7.151], [7.712, -11.011, 7.151], [2.557, -11.011, 7.151], [4.988, -6.201, 8.292], [-0.166, -6.201, 8.292], [-0.276, -1.372, 8.292], [5.098, -11.031, 8.292], [3.074, -8.287, 8.292], [2.964, -3.458, 8.292], [-2.19, -3.458, 8.292], [8.229, -8.287, 8.292], [1.454, -7.245, 8.741], [1.344, -2.415, 8.741], [6.718, -12.075, 8.741], [6.608, -7.245, 8.741], [4.085, -9.66, 9.555], [3.976, -4.83, 9.555], [-1.179, -4.83, 9.555], [9.24, -9.66, 9.555], [2.204, -5.992, 9.925], [-2.951, -5.992, 9.925], [7.468, -10.822, 9.925], [2.314, -10.822, 9.925], [0.702, -8.497, 9.925], [0.592, -3.668, 9.925], [5.966, -13.327, 9.925], [5.857, -8.497, 9.925], [3.282, -8.494, 11.307], [3.172, -3.672, 11.328], [-1.978, -3.668, 11.309], [8.436, -8.504, 11.32], [4.775, -5.992, 11.31], [-0.375, -5.99, 11.329], [-0.485, -1.167, 11.308], [4.889, -10.818, 11.32], [1.508, -9.659, 11.586], [1.399, -4.832, 11.623], [-3.754, -4.832, 11.586], [6.663, -9.662, 11.62], [4.028, -7.245, 12.494], [-1.124, -7.246, 12.506], [-1.232, -2.417, 12.494], [4.14, -12.076, 12.496], [0.512, -8.312, 12.902], [0.413, -3.445, 12.937], [5.779, -13.138, 12.889], [5.671, -8.275, 12.93], [2.383, -6.22, 12.937], [-2.761, -6.18, 12.901], [7.655, -11.047, 12.932], [2.501, -11.013, 12.889], [4.918, -6.153, 14.126], [-0.154, -6.242, 14.139], [-0.342, -1.319, 14.122], [5.11, -11.068, 14.122], [3.141, -8.346, 14.12], [2.952, -3.426, 14.135], [-2.119, -3.512, 14.123], [8.218, -8.258, 14.118], [1.478, -7.34, 14.471], [1.321, -2.325, 14.468], [6.74, -12.165, 14.46], [6.587, -7.159, 14.459], [4.199, -9.692, 15.412], [3.872, -4.8, 15.423], [-1.07, -4.86, 15.42], [9.129, -9.631, 15.413], [2.271, -6.225, 15.804], [-2.98, -5.941, 15.712], [7.512, -11.049, 15.804], [2.279, -10.77, 15.69], [0.744, -8.559, 15.715], [0.531, -3.438, 15.805], [6.011, -13.391, 15.691], [5.818, -8.278, 15.801], [1.535, -9.673, 17.516], [-1.626, -8.653, 18.204], [4.658, -10.668, 18.162], [2.668, -16.413, 17.996], [5.868, -17.405, 18.007], [0.588, -12.578, 17.994], [-2.624, -11.576, 18.013], [3.634, -13.483, 18.165], [6.76, -14.492, 17.512], [9.916, -15.496, 18.203], [-1.084, -12.043, 20.901], [0.892, -6.248, 20.92], [2.015, -13.008, 20.911], [5.16, -13.998, 20.737], [8.191, -14.914, 20.718], [0.145, -9.235, 20.713], [7.438, -17.899, 20.922], [3.175, -10.153, 20.748], [1.268, -15.967, 20.917], [4.373, -16.933, 20.908], [1.153, -9.544, 23.696], [-1.962, -8.578, 23.696], [4.268, -10.51, 23.696], [2.337, -16.306, 23.696], [5.452, -17.272, 23.696], [0.966, -12.684, 23.696], [-2.149, -11.718, 23.696], [4.081, -13.649, 23.696], [7.196, -14.615, 23.696], [10.311, -15.581, 23.696], [-1.37, -11.959, 26.63], [0.561, -6.163, 26.63], [1.745, -12.925, 26.63], [4.86, -13.891, 26.63], [7.974, -14.857, 26.63], [0.374, -9.303, 26.63], [7.788, -17.996, 26.63], [3.489, -10.269, 26.63], [1.558, -16.064, 26.63], [4.673, -17.03, 26.63]]}, "structure_relaxed_by_DFT": {"cell_angstrom": [[-5.045, -4.83, 0.0], [10.529, -9.66, 0.0], [0.0, 0.0, 32.13]], "elements": ["O", "O", "O", "O", "O", "O", "O", "O", "In", "In", "In", "In", "Ta", "Ta", "Ta", "Ta", "O", "O", "O", "O", "O", "O", "O", "O", "O", "O", "O", "O", "O", "O", "O", "O", "Ta", "Ta", "Ta", "Ta", "In", "In", "In", "In", "O", "O", "O", "O", "O", "O", "O", "O", "O", "O", "O", "O", "O", "O", "O", "O", "In", "In", "In", "In", "Ta", "Ta", "Ta", "Ta", "O", "O", "O", "O", "O", "O", "O", "O", "O", "O", "O", "O", "O", "O", "O", "O", "Ta", "Ta", "Ta", "Ta", "In", "In", "In", "In", "O", "O", "O", "O", "O", "O", "O", "O", "Sn", "Sn", "Sn", "Sn", "Sn", "Sn", "Sn", "Sn", "Sn", "Sn", "Sn", "Sn", "Sn", "Sn", "Sn", "Sn", "Sn", "Sn", "Sn", "Sn", "Sn", "Sn", "Sn", "Sn", "Sn", "Sn", "Sn", "Sn", "Sn", "Sn", "Sn", "Sn", "Sn", "Sn", "Sn", "Sn", "Sn", "Sn", "Sn", "Sn"], "positions_angstrom": [[3.08, -8.403, 5.5], [2.971, -3.574, 5.5], [-2.184, -3.574, 5.5], [8.235, -8.403, 5.5], [4.984, -6.083, 5.501], [-0.171, -6.083, 5.501], [-0.28, -1.253, 5.501], [5.094, -10.913, 5.501], [1.51, -9.658, 6.025], [1.401, -4.828, 6.025], [-3.754, -4.828, 6.025], [6.665, -9.658, 6.025], [4.032, -7.243, 6.626], [-1.123, -7.243, 6.626], [-1.232, -2.413, 6.626], [4.142, -12.073, 6.626], [0.461, -8.306, 7.151], [0.352, -3.476, 7.151], [5.726, -13.135, 7.151], [5.616, -8.306, 7.151], [2.448, -6.182, 7.151], [-2.707, -6.182, 7.151], [7.712, -11.011, 7.151], [2.557, -11.011, 7.151], [4.988, -6.201, 8.292], [-0.166, -6.201, 8.292], [-0.276, -1.372, 8.292], [5.098, -11.031, 8.292], [3.074, -8.287, 8.292], [2.964, -3.458, 8.292], [-2.19, -3.458, 8.292], [8.229, -8.287, 8.292], [1.454, -7.245, 8.741], [1.344, -2.415, 8.741], [6.718, -12.075, 8.741], [6.608, -7.245, 8.741], [4.085, -9.66, 9.555], [3.976, -4.83, 9.555], [-1.179, -4.83, 9.555], [9.24, -9.66, 9.555], [2.204, -5.992, 9.925], [-2.951, -5.992, 9.925], [7.468, -10.822, 9.925], [2.314, -10.822, 9.925], [0.702, -8.497, 9.925], [0.592, -3.668, 9.925], [5.966, -13.327, 9.925], [5.857, -8.497, 9.925], [3.276, -8.486, 11.278], [3.17, -3.666, 11.303], [-1.98, -3.665, 11.282], [8.433, -8.5, 11.286], [4.777, -5.996, 11.282], [-0.372, -5.994, 11.303], [-0.479, -1.175, 11.278], [4.893, -10.82, 11.285], [1.506, -9.656, 11.619], [1.399, -4.83, 11.648], [-3.754, -4.834, 11.619], [6.663, -9.66, 11.644], [4.023, -7.241, 12.488], [-1.124, -7.245, 12.504], [-1.226, -2.419, 12.488], [4.141, -12.075, 12.483], [0.504, -8.303, 12.893], [0.41, -3.444, 12.917], [5.773, -13.127, 12.866], [5.656, -8.278, 12.908], [2.387, -6.217, 12.916], [-2.752, -6.187, 12.892], [7.67, -11.041, 12.909], [2.508, -11.023, 12.866], [4.923, -6.154, 14.094], [-0.158, -6.223, 14.12], [-0.327, -1.319, 14.087], [5.108, -11.047, 14.084], [3.125, -8.341, 14.088], [2.955, -3.438, 14.119], [-2.125, -3.506, 14.095], [8.219, -8.273, 14.084], [1.476, -7.316, 14.488], [1.322, -2.343, 14.486], [6.741, -12.139, 14.462], [6.585, -7.181, 14.462], [4.171, -9.691, 15.395], [3.904, -4.796, 15.422], [-1.106, -4.863, 15.423], [9.155, -9.63, 15.394], [2.287, -6.203, 15.779], [-2.985, -5.948, 15.703], [7.515, -11.035, 15.788], [2.271, -10.77, 15.645], [0.739, -8.543, 15.705], [0.51, -3.455, 15.78], [6.008, -13.38, 15.645], [5.813, -8.286, 15.787], [1.584, -9.677, 17.61], [-1.629, -8.669, 18.225], [4.66, -10.652, 18.132], [2.712, -16.404, 18.039], [5.855, -17.411, 18.071], [0.536, -12.578, 18.04], [-2.593, -11.574, 18.072], [3.638, -13.499, 18.135], [6.708, -14.471, 17.609], [9.924, -15.482, 18.228], [-1.049, -12.039, 20.875], [0.931, -6.281, 20.904], [2.068, -13.02, 20.885], [5.176, -14.017, 20.681], [8.164, -14.922, 20.668], [0.135, -9.229, 20.676], [7.383, -17.874, 20.913], [3.131, -10.138, 20.681], [1.191, -15.964, 20.892], [4.314, -16.947, 20.878], [1.147, -9.544, 23.655], [-1.968, -8.578, 23.655], [4.261, -10.51, 23.655], [2.331, -16.306, 23.655], [5.446, -17.272, 23.655], [0.96, -12.684, 23.655], [-2.155, -11.718, 23.655], [4.075, -13.65, 23.655], [7.19, -14.616, 23.655], [10.304, -15.582, 23.655], [-1.376, -11.959, 26.589], [0.554, -6.164, 26.589], [1.739, -12.925, 26.589], [4.854, -13.891, 26.589], [7.968, -14.857, 26.589], [0.368, -9.303, 26.589], [7.782, -17.997, 26.589], [3.483, -10.269, 26.589], [1.552, -16.065, 26.589], [4.667, -17.031, 26.589]]}, "run_times": ["search of a film's placings with PET-MAD (136 atoms): 108 s on 16 vCPUs (AMD EPYC).", "r²SCAN+rVV10 relaxation of a slab, 5 runs (40 to 136 atoms): 113 to 777 s each on 16 vCPUs (AMD EPYC, Intel Xeon).", "r²SCAN+rVV10 levels of a slab (136 atoms): 102 s on 16 vCPUs (AMD EPYC)."]}